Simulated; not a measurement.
{"formula": "AgCuCdSnSe4", "space_group": "I-4", "property": "Mössbauer parameters", "of": {"nucleus": "119Sn"}, "method": {"name": "r²SCAN+rVV10", "program": "dft", "known_error": "In our tests its isomer shifts missed 27 measured ones by 0.12 mm/s on average, and its splittings were typically a quarter off, and too large for tin(II)."}, "notes": ["The parameters are for atoms at rest. The splitting has the sign of eQVzz, for the excited nucleus's tabulated quadrupole moment Q of −132 mb (Stone, IAEA, INDC(NDS)-0833, 2021).", "The isomer shift is against CaSnO₃ or SnO₂, from the density at the nucleus by a straight line that is fitted to measured shifts. How well it ranks similar crystals hasn't been tested.", "Spin–orbit coupling is left out, which can move the gradients at and beside Sn. In our tests it moved some heavy elements' by next to nothing, and Bi's in Bi₂Se₃ by over half.", "The remaining notes are on the crystal's structure and ground state.", "r²SCAN+rVV10 puts Cu's and Ag's filled d levels too high, so such a compound's gap is typically 0.6 to 1.1 eV too narrow, and can close."], "structure": {"cell": {"a": 5.825, "c": 12.164}, "sites": [["Ag", "2a", 0, 0, 0], ["Cu", "2c", 0, 0.5, 0.25], ["Cd", "2b", 0, 0, 0.5], ["Sn", "2d", 0, 0.5, 0.75], ["Se", "8g", 0.2363, 0.2598, 0.1341]], "relaxed_in": "r²SCAN+rVV10", "starting_structure": "a calculated one from the Open Quantum Materials Database"}, "values": {"sites": {"Sn": {"isomer_shift_mm_per_s": 1.82, "quadrupole_splitting_mm_per_s": -0.12, "Vzz_1e21_V_per_m2": 1.47, "asymmetry": 0, "Vzz_axis": "along c"}}}, "ground_state": {"method": "r²SCAN+rVV10", "program": "dft", "energy_above_hull_meV_per_atom": 24, "magnetic_order": "none"}, "notes_on_the_results": {"notes": ["By Löwdin's projections, Sn's valence shell holds 1.32 s and 2.01 p electrons, of which the p orbital along the axis of Vzz holds 0.67 electrons, and the two across it 0.67 each on average. These counts move charge from anions to cations, so they compare only between sites with like neighbours, and to about 0.03 electron. So small an imbalance says little about the gradient. In a few test crystals an s electron was worth about +3.6 mm/s of shift, and a p electron −0.4."]}, "run_times": {"this_property": ["r²SCAN+rVV10 single point with electric field gradients, 2 runs (8 atoms): 41 s (972 k-points) and 55 s (2,000 k-points) on 16 vCPUs (Intel Xeon).", "r²SCAN+rVV10 single point (8 atoms, 432 k-points): 35 s on 4 vCPUs (AMD EPYC).", "Together these used 28 vCPU-minutes."]}}